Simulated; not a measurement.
{"formula": "VAlGe", "space_group": "Fdd2", "property": "orbital make-up of the electronic states", "method": {"name": "r²SCAN, with Löwdin's projections of the states", "program": "our DFT code", "known_error": "In our tests on 61 crystals, our DFT code and VASP agreed within 0.05 eV on a centre and 1 point on a share nine times in ten, but another choice of orbitals often changes a share by 10 to 60% of itself, and typically moves a centre by 0.1 eV, or by 0.3 for an early metal's d and 0.7 for a metal's p."}, "notes": ["Our DFT code projects the states on free atoms' orbitals, made orthogonal by Löwdin's method, and our own script averages over energy, so counts and shares are approximate.", "A shell's centre is the mean energy of the middle 80% of its filled states, over all its element's atoms, and its marks are the means around their 10% and 90% points. Its count includes its share of the bonds, so a formally empty shell has one too.", "Energies are from the Fermi level, and states are counted down to −17 eV. A shell may have gaps between its marks, so its centre is a mean and needn't be a level. Weight in a distant band can pull a mark far out, and the centre too.", "Densities of states are of both spins, and are converged to about 5%, except beside narrow peaks and in dips. Those at the Fermi level are averaged over about 0.1 eV, so beside a steep edge they take in its tail.", "The rest of the states lies in shells that aren't named, such as most elements' outer s, or in no orbital, as between the atoms. Most metals' empty p shells aren't projected on, so their neighbours' counts and shares take in part of that weight."], "caution": "The crystal's structure or ground state is in some doubt; see the notes after the results.", "values": {"filled_shells": {"V 3d": {"electrons_per_atom": 4.1, "centre_eV": -1.49, "lower_mark_eV": -4.3, "upper_mark_eV": -0.4}, "Al 3p": {"electrons_per_atom": 2.1, "centre_eV": -4.13, "lower_mark_eV": -10.3, "upper_mark_eV": -1.0}, "Ge 4s": {"electrons_per_atom": 1.3, "centre_eV": -8.66, "lower_mark_eV": -11.4, "upper_mark_eV": -3.1}, "Ge 4p": {"electrons_per_atom": 2.9, "centre_eV": -3.72, "lower_mark_eV": -7.5, "upper_mark_eV": -1.1}}, "states_at_the_fermi_level_per_eV_per_atom": 0.29, "mean_states_per_eV_per_atom_in_ranges_from_the_fermi_level": {"−1.5 to 0 eV": 0.82, "−0.3 to 0 eV": 0.36, "0 to 0.3 eV": 0.28, "0 to 1.5 eV": 0.45}, "shares_at_the_fermi_level_percent": {"V 3d": 76, "Ge 4p": 9, "Al 3p": 8, "Ge 4s": 1, "the rest": 5}, "states_at_the_fermi_level_per_eV_per_atom_of_its_element": {"V 3d": 0.66, "Al 3p": 0.069, "Ge 4s": 0.011, "Ge 4p": 0.078}}, "structure": {"cell": {"a": 4.858, "b": 8.676, "c": 8.265}, "sites": [["V", "8a", 0, 0, 0], ["Al", "8a", 0, 0, 0.3323], ["Ge", "8a", 0, 0, 0.6734]], "relaxed_in": "r²SCAN", "starting_structure": "a calculated one from the Alexandria database"}, "ground_state": {"method": "r²SCAN", "program": "our DFT code", "energy_above_hull_meV_per_atom": 45, "magnetic_order": "antiferromagnetic"}, "notes_on_the_results": {"notes": ["Within 1.5 eV of the Fermi level the density of states, per eV and atom and averaged over about 0.1 eV, is highest (1.18) at −1.25 eV. It stays above half of that from −1.98 to −0.48 eV, which reaches beyond those 1.5 eV. Unaveraged, it is under 0.002, as in a gap or a very light band, from about +1.23 to +1.43 eV.", "The remaining notes are on the crystal's structure and ground state.", "Another structure of this formula, one built by analogy with a form of MnAlGe, in space group P4/nmm, lies 22 meV per atom below the crystal.", "Only some starts reach its moments, and DFT often gives such a metal moments that the real one lacks, so this one's may not be real.", "In its magnetic order, a distortion strains the crystal by up to 0.6%, which is averaged out in the structure that is given."]}, "run_times": {"this_property": ["Our DFT code, r²SCAN single point with density of states (12 atoms, 252 k-points, 1,694-point k-mesh for the density of states, spin-polarised): 2.5 min on 16 vCPUs (AMD EPYC)."]}}